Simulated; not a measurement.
{"formula": "SeS", "space_group": "C2", "property": "lattice thermal conductivity", "of": {"temperature_K": 300}, "method": {"name": "harmonic phonons by finite displacements in r²SCAN+rVV10", "program": "Our DFT code for the forces and phonopy 4.13 for the interpolation, with our own scripts for the force constants and sums", "known_error": "In our tests of r²SCAN, 11 of 136 crystals with a measured structure had an imaginary mode, and in 7 crystals whose lowest mode was at 20i to 73i cm⁻¹, VASP's lay within 9 cm⁻¹ of it."}, "notes": ["Wavevectors q are in the reciprocal axes of the conventional cell.", "The remaining notes are on the crystal's structure and ground state.", "The gap in r²SCAN+rVV10 is typically 20 to 30% too narrow, by our tests."], "caution": "The crystal's structure or ground state is in some doubt; see the notes after the results.", "structure": {"cell": {"a": 8.059, "b": 5.379, "c": 5.013, "beta": 89.93}, "sites": [["Se", "4c", 0.1086, 0, 0.1683], ["S", "4c", 0.0966, 0.3586, 0.3541]], "relaxed_in": "r²SCAN+rVV10", "starting_structure": "a calculated one from the Alexandria database"}, "values": {"conductivity_W_per_m_K": null}, "ground_state": {"method": "r²SCAN+rVV10", "program": "our DFT code", "energy_above_hull_meV_per_atom": 56, "magnetic_order": "none"}, "notes_on_the_results": {"notes": ["No conductivity was calculated, since the Boltzmann equation needs every phonon to be real.", "There are imaginary modes at 3 of the 9 wavevectors that were calculated. The lowest calculated mode is 34i cm⁻¹ at the zone-boundary point q = (1, 0, 0). It has 73% of its kinetic energy on Se and 27% on S. So the crystal would distort at 0 K, unless zero-point motion prevents it. Heat can make such a structure stable, which harmonic phonons can't show.", "The remaining notes are on the crystal's structure and ground state.", "The crystal's relaxation moved far from the starting structure.", "Another structure of this formula, one built by analogy with a form of TeSe, in space group P1, lies 13 meV per atom below the crystal."]}, "run_times": {"this_property": ["Our DFT code, r²SCAN+rVV10 single point, 25 runs: from 14 s (4 atoms, 256 k-points) to 30 s (8 atoms, 128 k-points) on 4 vCPUs (AMD EPYC), summing to 9.2 min.", "Our DFT code, r²SCAN+rVV10 single point, 54 runs: from 6 s (8 atoms, 128 k-points) to 19 s (16 atoms, 64 k-points) on 16 vCPUs, summing to 12 min.", "Our DFT code, r²SCAN DFPT permittivity and Born charges with their ground state (4 atoms, 144 k-points, further k-points of its own for the field's response): 14 s on 16 vCPUs (AMD EPYC).", "phonopy, phonon spectrum and thermal properties from given force constants (4 atoms): 2 s on 4 vCPUs (AMD EPYC).", "phonopy, phonon density of states from given force constants (4 atoms): 2 s on 4 vCPUs (AMD EPYC).", "Together these used 3.8 vCPU-hours."]}}